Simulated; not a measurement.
{"film": "amorphous TiSi₂O₆", "gas": "He", "method": "Plane-wave PAW DFT in VASP 6.6.1, at Γ, in fixed periodic cells with one neutral molecule or atom of the gas. The learned potential PET-MAD-S 1.6, with D3, proposed the sites and paths, and chose the optimiser's steps. Any structure here was then relaxed on r²SCAN+rVV10's own forces, with a cutoff of 400 eV and VASP's standard PAW datasets for most non-metals. Those settings also gave the vibrations, and leave multiple bonds such as N₂'s about 1% too long. Energies are single points at those structures, with more accurate datasets and a cutoff of 600 eV, in r²SCAN+rVV10, rev-vdW-DF2, PBE0-D3(BJ) and r²SCAN. The last lacks long-range dispersion, and any of them may prefer another site or path than the first's. Spin is assumed to be absent. Energies have no zero-point or thermal term, unless they say so.", "cells": "The film is modelled by 5 periodic cells, with no surface, which were chosen from 8 for a low energy and a wide gap. They were quenched from the melt, with springs to keep hot anions from pairing: 3 by the learned potential NEP89, under 1 GPa, at a median of about 10 K/ps and 2 by the learned potential PET-MAD-S 1.6 at a median of about 300 K/ps. The learned potential PET-MAD-S 1.6 then annealed each briefly and kept whichever of 210 or more local disturbances lowered it, and r²SCAN+rVV10 relaxed it to zero stress. This case tried 5 of them, with their atoms relaxed again in VASP.", "check_against_measurements": "This case has no verdict of its own. r²SCAN+rVV10's medians, with zero-point energy, were compared with measurements by marks that were set beforehand. For He, Ne, H₂, O₂, Ar and N₂ in plain, melt-quenched amorphous SiO₂ they're 0.07 eV from silica glass's heats of solution on average, and five bind too strongly. That passes the mark of 0.1 eV, but is 64% of their mean size, so it shows little more than that they're small. SiO₂ of ordinary density that was built by bond switching does the same.", "known_errors": "These are in r²SCAN+rVV10, with percentages of the values' mean size. A case's cells scatter by 0.12 eV (33%) on average, as a standard deviation, so a median of five is itself rough. In cells of 22 films, nearly all of light elements, eight k-points, relaxing at the final settings, or single points in a second code (our DFT code) each moved the value by at most 0.006 eV (under 2%) on average, as did eight copies of the cell with one molecule, in the learned potential. A harder search from another seed found a site more than 0.05 eV lower in 1 of 30 cells, by 0.38 eV (57% of that one).", "film_alone": {"atoms_in_a_cell": {"O": 72, "Si": 24, "Ti": 12}, "density_g_per_cm3": 2.49, "median_gap_at_Γ_eV": {"r²SCAN+rVV10": 3.71, "rev-vdW-DF2": 3.31, "PBE0-D3(BJ)": 5.78, "r²SCAN": 3.71}}, "definitions": "A cell's energy of solution is that of moving one molecule or atom from the vacuum to the lowest site found in that cell, and is negative where it binds. The gas has to stay whole, with no new covalent bond, though it may bind to a metal's ion, and H₂O, NH₃, HF and H₂ to any cation. The potential relaxed it from dozens of starts in each cell, and r²SCAN+rVV10 from the lowest few of those. A real film also has rare sites that cells so small lack, which could hold the first of a gas more tightly. The gas's vibrations are harmonic, with the film held. One whose force constant is negative or under 0.05 eV/Å² is listed as soft, and is raised to that wherever it's used. The film's strain energy is that of its atoms as they stand, with the gas taken away, minus the relaxed film's. Two of the film's atoms count as bonded up to 0.33 Å beyond their covalent radii's sum, but not a metal to a metal, Si or Ge, nor two cations that only share an edge. A bond is listed as broken or made only if their distance also changes by more than 0.5 Å.", "cells_with_a_value": 5, "median_energy_of_solution_eV": {"r²SCAN+rVV10": -0.04, "rev-vdW-DF2": -0.05, "PBE0-D3(BJ)": -0.06, "r²SCAN": 0.0}, "methods_with_dispersion_agree": {"on_the_sign": true, "spread_eV": 0.02}, "r²SCAN+rVV10's_median_with_the_gas's_zero-point_energy_eV": -0.03, "by_cell": {"cell 1": {"energy_above_the_free_gas_eV": {"r²SCAN+rVV10": -0.05, "rev-vdW-DF2": -0.06, "PBE0-D3(BJ)": -0.06, "r²SCAN": -0.01}, "r²SCAN+rVV10": {"zero-point_energy_above_the_free_gas's_eV": 0.01, "gas's_wavenumbers_per_cm": [70, 70, 100], "nearest_contacts_Å": "He···O 3.11, He···O 3.18, He···O 3.19, He···O 3.20, He···O 3.21, He···O 3.23", "gas's_Bader_charge": -0.01, "from_its_centre_to_the_untouched_film's_nearest_atom_Å": 2.87, "film's_largest_move_Å": "O 0.57", "film's_strain_energy_eV": 0.0, "film's_bonds_changed": {"made": {"Ti–O": 1}}, "film's_atoms_within_4_Å_of_that_centre": "O 1.65 -2.37 1.16; O 2.26 0.00 2.23; O 2.42 1.34 -1.58; O -2.15 -0.23 -2.36; O -2.37 1.79 1.23; O 0.37 -3.03 -1.05; O 0.15 1.69 -2.76; O 0.73 3.24 -0.78; O -1.77 -2.85 0.64; O 1.88 2.49 1.46; Si 1.81 -2.94 -0.34; Si 1.36 2.47 -2.06; O -1.08 0.65 3.26; O 2.75 -1.87 -1.10; O -0.67 -1.94 2.88; Ti -0.85 0.40 -3.45; Si 2.63 -1.57 2.15; Si 3.00 1.38 1.81; Si -2.39 1.49 2.81"}}, "cell 2": {"energy_above_the_free_gas_eV": {"r²SCAN+rVV10": -0.04, "rev-vdW-DF2": -0.05, "PBE0-D3(BJ)": -0.06, "r²SCAN": 0.0}, "r²SCAN+rVV10": {"zero-point_energy_above_the_free_gas's_eV": 0.01, "gas's_wavenumbers_per_cm": ["soft", "soft", 120], "nearest_contacts_Å": "He···O 2.98, He···O 3.10, He···O 3.16, He···O 3.16, He···O 3.19, He···Ti 3.39", "gas's_Bader_charge": -0.01, "from_its_centre_to_the_untouched_film's_nearest_atom_Å": 2.98, "film's_largest_move_Å": "O 0.02", "film's_strain_energy_eV": 0.0, "film's_bonds_changed": "none", "film's_atoms_within_4_Å_of_that_centre": "O 0.07 -2.51 -1.60; O 0.56 3.02 0.39; O -2.50 -1.55 -1.14; O 2.52 -1.89 0.19; O 0.84 -0.37 -3.06; Ti -1.48 -2.95 -0.78; O -1.11 -1.19 2.99; O 0.33 2.17 -2.65; O -1.53 -3.01 1.05; Si 0.96 -1.97 -2.82; O 2.98 2.20 -0.47; Si 2.17 3.04 0.65; O 3.51 -0.13 -1.48; O -3.72 -0.24 0.83; Si 3.34 -1.69 -1.21; Si 0.96 1.10 -3.69"}}, "cell 3": {"energy_above_the_free_gas_eV": {"r²SCAN+rVV10": -0.04, "rev-vdW-DF2": -0.04, "PBE0-D3(BJ)": -0.04, "r²SCAN": 0.01}, "r²SCAN+rVV10": {"zero-point_energy_above_the_free_gas's_eV": 0.02, "gas's_wavenumbers_per_cm": [70, 90, 180], "nearest_contacts_Å": "He···O 2.84, He···O 2.85, He···O 2.93, He···O 2.99, He···O 3.10, He···O 3.14", "gas's_Bader_charge": -0.01, "from_its_centre_to_the_untouched_film's_nearest_atom_Å": 2.76, "film's_largest_move_Å": "Ti 0.73", "film's_strain_energy_eV": 0.0, "film's_bonds_changed": {"broken": {"Ti–O": 1}, "made": {"Ti–O": 1}}, "film's_atoms_within_4_Å_of_that_centre": "O -1.87 1.07 1.85; O 1.13 -2.15 -1.49; O 0.36 2.40 1.66; O 0.17 -0.19 -2.98; O 2.75 -1.35 0.48; O -0.30 -2.45 1.95; O -1.53 -2.79 -0.38; O 2.19 2.36 -0.10; Si 1.49 -1.07 -2.66; Si -3.03 0.02 1.43; O 2.73 -0.15 -2.15; Si 1.05 3.30 0.52; O -3.50 0.33 -0.07; O -2.70 -1.58 1.60; Si -1.03 2.33 2.45; Si -1.72 -2.84 1.23; Ti -0.29 -3.36 -1.54; O -0.08 3.68 -0.59; O 0.17 -0.60 3.90"}}, "cell 4": {"energy_above_the_free_gas_eV": {"r²SCAN+rVV10": -0.05, "rev-vdW-DF2": -0.06, "PBE0-D3(BJ)": -0.06, "r²SCAN": -0.01}, "r²SCAN+rVV10": {"zero-point_energy_above_the_free_gas's_eV": 0.01, "gas's_wavenumbers_per_cm": ["soft", "soft", 60], "nearest_contacts_Å": "He···O 3.20, He···O 3.27, He···O 3.30, He···O 3.43, He···O 3.45, He···O 3.47", "gas's_Bader_charge": -0.01, "from_its_centre_to_the_untouched_film's_nearest_atom_Å": 3.2, "film's_largest_move_Å": "O 0.02", "film's_strain_energy_eV": 0.0, "film's_bonds_changed": "none", "film's_atoms_within_4_Å_of_that_centre": "O 0.65 -2.74 -1.51; O -0.50 3.13 -0.81; O 2.06 -0.06 2.57; O 2.25 2.24 1.28; O 2.48 -0.64 -2.31; O 0.41 0.70 -3.37; O -1.75 2.50 1.67; O -2.69 -2.04 0.88; O 3.41 -0.72 0.41; O -0.53 -2.88 2.10; O 2.02 -2.55 1.61; Si 2.92 -1.24 1.87; Si -1.41 3.55 0.48; Si 2.26 1.54 2.75; Si -2.04 -2.37 2.33; O -1.99 -1.05 3.29"}}, "cell 5": {"energy_above_the_free_gas_eV": {"r²SCAN+rVV10": -0.04, "rev-vdW-DF2": -0.04, "PBE0-D3(BJ)": -0.05, "r²SCAN": 0.0}, "r²SCAN+rVV10": {"zero-point_energy_above_the_free_gas's_eV": 0.02, "gas's_wavenumbers_per_cm": ["soft", 90, 120], "nearest_contacts_Å": "He···O 3.03, He···O 3.07, He···O 3.13, He···O 3.15, He···O 3.17, He···O 3.19", "gas's_Bader_charge": -0.01, "from_its_centre_to_the_untouched_film's_nearest_atom_Å": 3.04, "film's_largest_move_Å": "O 0.08", "film's_strain_energy_eV": 0.0, "film's_bonds_changed": "none", "film's_atoms_within_4_Å_of_that_centre": "O 1.90 -1.54 -1.78; O -1.59 2.58 -0.49; O -1.01 -2.84 -0.83; O 1.20 2.82 0.74; O 2.84 -1.27 0.64; O -3.04 0.02 -0.99; O 0.01 1.26 3.02; O 0.65 2.86 -1.77; Ti 1.47 2.12 2.34; Si 3.19 -1.10 -0.93; Si -0.95 2.87 -1.95; O 2.81 0.94 2.14; O -1.51 1.67 -2.97; O 3.50 0.45 -1.21; Si 1.66 3.46 -0.66; Ti -2.76 0.24 -2.78; Si 3.34 -0.59 2.01; O -2.04 -1.35 -3.10"}}}, "notes_on_the_results": {"doubts": ["At cell 1's lowest site, the film has settled 0.05 eV below its first form, even with the gas taken out, so that energy counts from the settled film.", "At cell 3's lowest site, the film has settled 0.09 eV below its first form, even with the gas taken out, so that energy counts from the settled film."]}, "run_times": ["r²SCAN+rVV10 relaxation and vibrations of the free gas, in VASP (1 atoms): 45 s on 16 vCPUs (AMD EPYC).", "single points in r²SCAN+rVV10, then rev-vdW-DF2, then r²SCAN, then PBE0-D3(BJ), in VASP, 18 runs (1 to 109 atoms): 185 to 4,808 s each on 16 vCPUs (AMD EPYC, Intel Xeon).", "r²SCAN+rVV10 relaxation of the film alone, in VASP, 13 runs (108 atoms): 273 to 4,724 s each on 16 vCPUs (AMD EPYC, Intel Xeon).", "the search for sites and paths with the learned potential PET-MAD-S 1.6, 5 runs (109 atoms): 539 to 2,326 s each on 16 vCPUs (AMD EPYC, Intel Xeon).", "r²SCAN+rVV10 relaxation of the gas at a site, in VASP, 20 runs (109 atoms): 244 to 1,068 s each on 16 vCPUs (AMD EPYC, Intel Xeon).", "r²SCAN+rVV10 search for the saddle at a top, in VASP, 19 runs (109 atoms): 453 to 1,078 s each on 16 vCPUs (AMD EPYC, Intel Xeon).", "r²SCAN+rVV10 relaxations from both sides of the highest top, in VASP, 5 runs (109 atoms): 1,703 to 2,379 s each on 16 vCPUs (AMD EPYC, Intel Xeon).", "single points in r²SCAN+rVV10, in VASP, 10 runs (108 atoms): 390 to 631 s each on 16 vCPUs (AMD EPYC, Intel Xeon).", "r²SCAN+rVV10 vibrations of the gas in the held film, in VASP, 10 runs (109 atoms): 510 to 725 s each on 16 vCPUs (AMD EPYC, Intel Xeon)."]}